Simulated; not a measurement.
{"formula": "Cu2B2Se3S", "space_group": "C2", "property": "refractive index and optical absorption", "method": {"name": "r²SCAN by independent particles, moved to HSE06's gap, without excitons, local fields, phonons or spin–orbit coupling", "program": "dft", "known_error": "In our tests on 54 crystals with direct gaps over 1.2 eV, it missed the refractive index measured below the gap by 3% on average, while Abbe numbers were about a quarter too high, and absorption near the edge was often only half the measured."}, "notes": ["The onsets share the error of HSE06's gap. In our tests on 80 compounds of Cu or Ag, HSE06 missed the measured gap by 0.35 eV on average, and was usually too narrow.", "The remaining notes are on the crystal's structure and ground state.", "r²SCAN puts Cu's and Ag's filled d levels too high, so such a compound's gap is typically 0.6 to 1.1 eV too narrow, and can close."], "values": {"refractive_index_at_long_wavelengths": 2.81, "electronic_permittivity": 7.9, "refractive_index_at_589_nm": 3.02, "refractive_index_at_589_nm_by_polarisation": {"at 15° from a": 2.96, "along b": 3.04, "at 43° from c": 3.05}, "birefringence_at_long_wavelengths": 0.068, "birefringence_at_589_nm": 0.092, "abbe_number": null, "onset_of_direct_absorption_at_1_per_μm_eV": 3.07, "onset_above_band_gap_eV": 0.71, "onset_of_direct_absorption_at_10_per_μm_eV": 3.5, "direct_absorption_at_589_nm_per_μm": 0, "efficiency_of_an_ideal_solar_cell_0.5_μm_thick_by_direct_absorption_percent": 3.4}, "structure": {"cell": {"a": 10.737, "b": 5.263, "c": 5.166, "beta": 117.81}, "sites": [["Cu", "4c", 0.1166, 0, 0.8531], ["B", "4c", 0.1214, 0.4779, 0.3818], ["Se", "2a", 0, 0.6847, 0], ["Se", "4c", 0.2494, 0.233, 0.2929], ["S", "2b", 0, 0.29, 0.5]], "relaxed_in": "r²SCAN", "starting_structure": "a calculated one from the Open Quantum Materials Database"}, "ground_state": {"method": "r²SCAN", "program": "dft", "energy_above_hull_meV_per_atom": 43, "magnetic_order": "none"}, "notes_on_the_results": {"notes": ["Every transition is moved up by 0.70 eV, which makes the least direct gap 2.36 eV, as in HSE06. That is also its band gap.", "The transition across r²SCAN's least direct gap, at Γ, is weak: its Kane energy 2|p|²/m is 0.02 eV, as a mean over polarisations. The first transition at that point whose mean Kane energy is 1 eV or more lies 0.94 eV higher.", "Direct absorption that is under 1 per μm, but can still matter in a thick piece, begins at the least direct gap of 2.36 eV.", "Some polarisation reaches 1 per μm at 3.03 eV, and at 3.19 eV all of them do, a spread of 0.16 eV. The first polarisation lies along b and the last at 17° from a, 90° apart.", "Up to 9 eV, the mean ε₂, smoothed, has peaks of 12 at 4.7 eV and 10 at 7.7 eV.", "The mean index rises by 0.1859 from 656 to 486 nm, for an Abbe number of 10.9, which doesn't count, since the crystal absorbs at or near those wavelengths.", "Sunlight (AM1.5G) offers 8.1 mA/cm² above the band gap of 2.36 eV, of which a film 500 nm thick on a mirror, with no reflection at its front, absorbs 1.8. With only the radiative loss of a perfect absorber with that gap, a film's efficiency would be 3.4%."]}, "run_times": {"this_property": ["HSE06 single point with band energies (8 atoms, 75 k-points, bands at 2 k-points): 21 s on 16 vCPUs (AMD EPYC).", "r²SCAN single point with independent-particle optics, 2 runs (8 atoms, 135 k-points): 16 s (1 k-point for the optics, 13 empty bands) and 4.0 min (28 empty bands) on 4 vCPUs (AMD EPYC).", "Together these used 23 vCPU-minutes."]}}